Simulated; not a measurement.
{"formula": "Ca2Ta2O7", "space_group": "Cmc2_1", "property": "electric field gradients and quadrupole couplings", "method": {"name": "r²SCAN", "program": "dft", "known_error": "In our tests on 74 crystals, 83 quadrupole couplings of various elements lay typically 10% from the measured ones, and within 25% four times in five, though small ones can be far off."}, "notes": ["The gradients are for atoms at rest. Vzz is the tensor's principal value of largest size. A coupling is the size of eQVzz/h, for the isotope's tabulated quadrupole moment Q (Stone, IAEA, INDC(NDS)-0833, 2021). A site's number counts its element's sites in the structure's order.", "Spin–orbit coupling is left out, which can move the gradients at and beside Ta. In our tests it moved some heavy elements' by next to nothing, and Bi's in Bi₂Se₃ by over half.", "The remaining notes are on the crystal's structure and ground state.", "In a wide-gap oxide of Ti, V, Nb, Ta, Mo or W, the gap in r²SCAN is typically 0 to 15% below the measured edge of absorption, by our tests."], "caution": "Some of these results are doubtful; see the notes after them.", "values": {"sites": {"Ca1": {"Vzz_1e21_V_per_m2": 4.08, "asymmetry": 0.23, "isotope": "43Ca", "quadrupole_coupling_size_MHz": 4.03, "highest_NQR_line_MHz": 0.859}, "Ca2": {"Vzz_1e21_V_per_m2": 3.86, "asymmetry": 0.54, "isotope": "43Ca", "quadrupole_coupling_size_MHz": 3.81, "highest_NQR_line_MHz": 0.791}, "Ta1": {"Vzz_1e21_V_per_m2": 4.49, "asymmetry": 0.98, "isotope": "181Ta", "quadrupole_coupling_size_MHz": 344, "highest_NQR_line_MHz": 66.1}, "Ta2": {"Vzz_1e21_V_per_m2": -14.6, "asymmetry": 0.23, "isotope": "181Ta", "quadrupole_coupling_size_MHz": 1119, "highest_NQR_line_MHz": 238}, "O1": {"Vzz_1e21_V_per_m2": -1.98, "asymmetry": 0.93, "Vzz_axis": "at 83° to its shortest bond (to Ta)", "isotope": "17O", "quadrupole_coupling_size_MHz": 1.22, "highest_NQR_line_MHz": 0.327}, "O2": {"Vzz_1e21_V_per_m2": 2.83, "asymmetry": 0.37, "Vzz_axis": "along a (towards a neighbouring Ta)", "isotope": "17O", "quadrupole_coupling_size_MHz": 1.75, "highest_NQR_line_MHz": 0.512}, "O3": {"Vzz_1e21_V_per_m2": 1.75, "asymmetry": 0.68, "Vzz_axis": "along a", "isotope": "17O", "quadrupole_coupling_size_MHz": 1.09, "highest_NQR_line_MHz": 0.303}, "O4": {"Vzz_1e21_V_per_m2": -2.16, "asymmetry": 0.27, "Vzz_axis": "towards a neighbouring Ta", "isotope": "17O", "quadrupole_coupling_size_MHz": 1.34, "highest_NQR_line_MHz": 0.395}, "O5": {"Vzz_1e21_V_per_m2": -0.95, "asymmetry": 0.73, "Vzz_axis": "at 80° to its shortest bond (to Ta)", "isotope": "17O", "quadrupole_coupling_size_MHz": 0.588, "highest_NQR_line_MHz": 0.162}, "O6": {"Vzz_1e21_V_per_m2": -1.72, "asymmetry": 0.87, "Vzz_axis": "at 68° to its shortest bond (to Ta)", "isotope": "17O", "quadrupole_coupling_size_MHz": 1.06, "highest_NQR_line_MHz": 0.287}, "O7": {"Vzz_1e21_V_per_m2": 2.58, "asymmetry": 0.2, "Vzz_axis": "towards a neighbouring Ta", "isotope": "17O", "quadrupole_coupling_size_MHz": 1.6, "highest_NQR_line_MHz": 0.476}}}, "structure": {"cell": {"a": 3.902, "b": 26.639, "c": 5.546}, "sites": [["Ca", "4a", 0, 0.0557, 0], ["Ca", "4a", 0, 0.2164, 0.4353], ["Ta", "4a", 0, 0.34, 0.4627], ["Ta", "4a", 0, 0.4458, 0.9771], ["O", "4a", 0, 0.0443, 0.4724], ["O", "4a", 0, 0.148, 0.9757], ["O", "4a", 0, 0.2864, 0.6836], ["O", "4a", 0, 0.2981, 0.194], ["O", "4a", 0, 0.3906, 0.766], ["O", "4a", 0, 0.4104, 0.2812], ["O", "4a", 0, 0.488, 0.6679]], "relaxed_in": "r²SCAN", "starting_structure": "a guess, made by putting other elements into another crystal's structure, and relaxing or resizing it with learned potentials"}, "ground_state": {"method": "r²SCAN", "program": "dft", "energy_above_hull_meV_per_atom": 20, "magnetic_order": "none"}, "notes_on_the_results": {"notes": ["By Löwdin's projections, O2's p orbital along the axis of Vzz holds 1.60 electrons, and the two across it 1.70 each on average; O4's p orbital along the axis of Vzz holds 1.66 electrons, and the two across it 1.65 each on average; O7's p orbital along the axis of Vzz holds 1.63 electrons, and the two across it 1.71 each on average. These counts move charge from anions to cations, so they compare only between sites with like neighbours, and to about 0.03 electron. In our tests an imbalance of under 0.2 electron followed the gradient poorly.", "Where the asymmetry is near 1, Vzz's sign and axis say little.", "The remaining notes are on the crystal's structure and ground state.", "The crystal lies 20 meV per atom above another structure of this formula, one built by analogy with a form of Ca₂Nb₂O₇, in space group P2_1."]}, "run_times": {"this_property": ["r²SCAN single point with electric field gradients (22 atoms, 160 k-points): 13 s on 16 vCPUs (AMD EPYC).", "r²SCAN single point (22 atoms, 160 k-points): 19 s on 16 vCPUs (AMD EPYC).", "Together these used 8.5 vCPU-minutes."]}}